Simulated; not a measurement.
{"formula": "CaB5O8(OH)·H2O", "space_group": "P2_1/c", "property": "point defect", "of": {"defect": "Si on B's site", "site": ["B", "4e", 0.3239, 0.0491, 0.6478]}, "method": {"name": "DD-RSH-CAM supercell at one k-point, with the atoms held where r²SCAN+rVV10 left them after a search in PBEsol, and corrected for its size", "program": "VASP 6.6.1, with our DFT code for the band gap and the permittivities, and pydefect 0.10.1 for the correction", "known_error": "Seventeen donors' levels were 0.19 eV from measured ones on average, but the six deeper than 0.1 eV were 0.4 off and the worst 1.7."}, "notes": ["Only the nearest neighbours are listed, so longer bonds may be left out.", "In our tests on nine oxides of Zn, Cd or main-group metals, DD-RSH-CAM's gap was always wider than the measured one, by 0.7 eV on average. So this gap may be too wide, and levels may lie nearer one edge or both than is given.", "The remaining notes are on the crystal's structure and ground state.", "The gap in r²SCAN+rVV10 is typically 20 to 30% too narrow, by our tests."], "caution": "Some of these results are doubtful; see the notes after them.", "structure": {"cell": {"a": 6.511, "b": 19.355, "c": 6.513, "beta": 119.4}, "sites": [["Ca", "4e", 0.1813, 0.1933, 0.0414], ["H", "4e", 0.1213, 0.0391, -0.0542], ["H", "4e", 0.1764, 0.5426, 0.093], ["H", "4e", 0.374, 0.0519, 0.1571], ["B", "4e", 0.0872, 0.155, 0.551], ["B", "4e", 0.2222, 0.6841, 0.3487], ["B", "4e", 0.3229, 0.6716, 0.0417], ["B", "4e", 0.3239, 0.0491, 0.6478], ["B", "4e", 0.4866, 0.6599, 0.7685], ["O", "4e", 0.0099, 0.1912, 0.3204], ["O", "4e", 0.0921, 0.6659, 0.8764], ["O", "4e", 0.1082, 0.0813, 0.5249], ["O", "4e", 0.2149, 0.0718, 0.0677], ["O", "4e", 0.2724, 0.6905, 0.5745], ["O", "4e", 0.3, 0.1884, 0.7257], ["O", "4e", 0.3337, 0.5217, 0.1632], ["O", "4e", 0.3902, 0.6721, 0.282], ["O", "4e", 0.4733, 0.5855, 0.7393], ["O", "4e", 0.5023, 0.6781, 0.9968]], "relaxed_in": "r²SCAN+rVV10", "starting_structure": "a measured one from the Crystallography Open Database"}, "values": {"host_band_gap_eV": 10.14, "stable_charges": [1, -1], "transition_levels": [{"charges": "+1/-1", "above_valence_band_eV": 6.89, "below_conduction_band_eV": 3.25}]}, "ground_state": {"method": "r²SCAN+rVV10", "program": "our DFT code", "energy_above_hull_meV_per_atom": 8, "magnetic_order": "none"}, "notes_on_the_results": {"notes": ["Charges from +1 to −1 were calculated, in a supercell of 228 atoms whose images lie 11.2 Å apart. There, at one mean-value k-point, away from Γ, VASP relaxed 13 defect structures with PBEsol, and then, with r²SCAN+rVV10, the best at each charge that the defect held. A relaxation stops, often at its first step in the second functional, once it is predicted to gain under 4 meV more in the first or 8 meV in the second, and that gain is counted. One that runs out of steps may have up to 50 meV left. The size correction (after Kumagai and Oba) uses a static permittivity of 6.0 to 8.0 by axis. Of three sites it is on the one that is lowest at a charge of +1, by 0.63 and 1.35 eV in PBEsol. Its other charges were started only there, and on another site its levels may differ. Of the five sites that B has, only three were calculated.", "VASP then ran DD-RSH-CAM on three of the defect's structures and on the perfect cell, with the atoms held. Those are the states that were stable in r²SCAN or might become so, and the hybrid hasn't tested any other charge. The valence-band top is the perfect cell's highest level, moved by r²SCAN's step from its k-point to the true top, and the gap of 10.1 eV is DD-RSH-CAM's by our DFT code. DD-RSH-CAM's share of exact exchange falls from 100% at short range to 40% at long range, which is the inverse of the crystal's electronic permittivity, and is half way between at 0.3 Å.", "As the Fermi level rises through the gap, the defect's charge goes from +1 to −1. (+1/−1) lies 6.89 eV above the valence-band top and 3.25 eV below the conduction-band bottom. It takes more than one electron at once (negative U), and there the charge 0 lies 1.11 eV higher.", "Counting from the valence-band top, the study from r²SCAN+rVV10's energies, in HSE06's gap of 7.3 eV, has (+1/−1) at 4.64 eV. That puts (+1/−1) 2.68 eV below HSE06's conduction-band bottom.", "At a charge of +1, it has 4 O at 1.61 to 1.66 Å, where B had 3 O at 1.35 to 1.38 Å, and lies 0.7 Å off the site, and one H atom has moved 2.0 Å off its site. At a charge of −1, it has 1 H at 1.45 Å and 3 O at 1.62 to 1.65 Å, where B had 3 O at 1.35 to 1.38 Å, and lies 0.5 Å off the site, and one H atom has moved 1.7 Å off its site.", "At a charge of +1, DD-RSH-CAM leaves a force of 1.8 eV/Å, net of any in the perfect cell, on an atom, so that state might gain up to some tenths of an eV by relaxing."]}, "run_times": {"this_property": ["Our DFT code, r²SCAN DFPT permittivity and Born charges with their ground state (76 atoms, 12 k-points, further k-points of its own for the field's response): 25 s on 16 vCPUs (AMD EPYC).", "Our DFT code, RPA@r²SCAN dielectric matrix at one q-point with its ground state (76 atoms, 3 k-points, 2,983 empty bands, 100 eV screening cutoff): 8.8 min on 16 vCPUs (Intel Xeon).", "Our DFT code, DD-RSH-CAM single point (76 atoms, 9 k-points): 3.3 min on 32 vCPUs (Intel Xeon).", "Our DFT code, DD-RSH-CAM's screened stand-in single point with band energies (76 atoms, 9 k-points, bands at 1 k-point): 3.9 min on 32 vCPUs (Intel Xeon).", "Our DFT code, r²SCAN single point, 2 runs (76 atoms): 13 s (12 k-points) and 36 s (72 k-points) on 16 vCPUs (AMD EPYC).", "Our DFT code, r²SCAN single point with band energies, 4 runs (76 atoms): from 15 s (12 k-points, bands at 10 k-points) to 41 s (12 k-points, bands at 54 k-points) on 16 vCPUs (AMD EPYC), summing to 97 s.", "Our DFT code, HSE06 single point with band energies (76 atoms, 9 k-points, bands at 1 k-point): 2.4 min on 32 vCPUs (AMD EPYC).", "Our DFT code, r²SCAN DFPT Γ-point phonons, permittivity and Born charges with their ground state (76 atoms, 12 k-points, further k-points of its own for the field's response): 4.3 min on 16 vCPUs (AMD EPYC).", "pydefect, finite-size charge corrections, 14 runs: 2 to 4 s each on 4 vCPUs, summing to 42 s.", "Its runs, timed or not, include those on the perfect crystal, and the semilocal search for the defect's structures."]}}